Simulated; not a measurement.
{"formula": "GeH3Cl", "space_group": "Cmc2_1", "property": "refractive index and optical absorption", "method": {"name": "r²SCAN+rVV10 by independent particles, moved to HSE06's gap, without excitons, local fields, phonons or spin–orbit coupling", "program": "dft", "known_error": "In our tests on three crystals of molecules or rare-gas atoms the refractive index was 6 to 9% too high, partly because their relaxed cells are denser than the measured ones."}, "notes": ["The onsets rest on HSE06's gap, which is too narrow in such crystals, and leave out excitons, which lower a real edge and so take back much of that error, or reverse it. In our two tests, that gap lay 0.3 and 0.4 eV above the measured edge of absorption.", "Coordinates of k are in the reciprocal axes of the conventional cell.", "The remaining notes are on the crystal's structure and ground state.", "In a crystal of molecules, the gap in r²SCAN+rVV10 was typically 35 to 45% narrower than by G₀W₀ in our tests."], "structure": {"cell": {"a": 6.935, "b": 5.477, "c": 8.215}, "sites": [["Ge", "4a", 0, 0.0574, 0], ["H", "4a", 0, 0.1857, 0.4123], ["H", "8b", 0.1834, 0.1149, 0.0923], ["Cl", "4a", 0, 0.3284, 0.8001]], "relaxed_in": "r²SCAN+rVV10", "starting_structure": "a calculated one from the Materials Project"}, "values": {"refractive_index_at_long_wavelengths": 1.7, "electronic_permittivity": 2.89, "refractive_index_at_589_nm": 1.73, "refractive_index_at_589_nm_by_polarisation": {"along a": 1.68, "along b": 1.74, "along c": 1.76}, "birefringence_at_long_wavelengths": 0.081, "birefringence_at_589_nm": 0.087, "abbe_number": 40, "onset_of_direct_absorption_at_1_per_μm_eV": 6.15, "onset_above_band_gap_eV": 0.18, "onset_of_direct_absorption_at_10_per_μm_eV": 6.56, "direct_absorption_at_589_nm_per_μm": 0, "efficiency_of_an_ideal_solar_cell_0.5_μm_thick_by_direct_absorption_percent": 0.0}, "ground_state": {"method": "r²SCAN+rVV10", "program": "dft", "energy_above_hull_meV_per_atom": 46, "magnetic_order": "none"}, "notes_on_the_results": {"notes": ["Every transition is moved up by 0.88 eV, which makes the least direct gap 6.11 eV, as in HSE06. The band gap in HSE06 is 5.97 eV, and without phonons nothing is absorbed between the two.", "The transition across r²SCAN+rVV10's least direct gap, at a point near k = (0, 0.4, 0), is allowed: its Kane energy 2|p|²/m is 1.34 eV, as a mean over polarisations (4.0 along a, 0.00 along b and 0.00 along c). Another strong transition lies only 0.14 eV higher, and isn't counted.", "Some polarisation reaches 1 per μm at 6.11 eV, and at 6.37 eV all of them do, a spread of 0.26 eV. By axis, it is first reached at 6.11 eV along a, 6.37 eV along b and 6.25 eV along c.", "Up to 13 eV, the mean ε₂, smoothed by 0.1 eV, has a peak of 7.5 at 9.8 eV."]}, "run_times": {"this_property": ["HSE06 single point with band energies (10 atoms, 63 k-points, bands at 7 k-points): 15 s on 16 vCPUs (Intel Xeon).", "r²SCAN+rVV10 single point with independent-particle optics (10 atoms, 100 k-points, 50-point k-mesh for the optics, 57 bands, k·p interpolation between the k-points): 34 s on 4 vCPUs (AMD EPYC).", "r²SCAN+rVV10 single point with independent-particle optics (10 atoms, 100 k-points, 1 k-point for the optics, 21 empty bands): 17 s on 4 vCPUs (AMD EPYC).", "Together these used 7.4 vCPU-minutes."]}}